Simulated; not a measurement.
{"material": "HfOsP", "structure_type": "space group P-62m", "space_group": "P-62m (189)", "method": "Plane-wave PAW DFT, on a perfect, fully ordered crystal. r²SCAN, PBEsol and RPBE each relaxed it at 0 K within its space group, and searched its primitive cell for a lower electronic or magnetic state. Each keeps its own lattice. The main method is r²SCAN, whose lattice and moments any further method takes, with no such search. Spin–orbit coupling is left out unless it's named. The linearised Boltzmann equation was solved with harmonic phonons and their couplings from density-functional perturbation theory. It leaves out thermal expansion, anharmonicity, defects, and scattering by other electrons or by spins. A mean resistivity is that of the mean conductivity. A mean free path is the Fermi surface's ρλ over the resistivity, unless it's weighted by the current.", "lab_check": "This method missed its lab check. At room temperature the main method differed from the measured phonon-limited resistivities of 10 compounds by a factor of 1.6 on average (7 too low). Studies of one compound can differ by 70%. It differed from 16 less certain values, most of which include defects' resistance, by a factor of 1.9 on average (15 too low).", "conventional_cell_by_method": {"r²SCAN": {"a_A": 6.3829, "c_A": 3.8337}, "PBEsol": {"a_A": 6.3617, "c_A": 3.8082}, "RPBE": {"a_A": 6.4505, "c_A": 3.8689}}, "primitive_cell_in_r²SCAN": {"vectors_A": [[6.3829, 0.0, 0.0], [-3.1914, 5.5278, 0.0], [0.0, 0.0, 3.8337]], "fractional_sites": [["Hf", 0.417, 0.0, 0.0], ["Hf", 0.0, 0.417, 0.0], ["Hf", 0.583, 0.583, 0.0], ["Os", 0.7518, 0.0, 0.5], ["Os", 0.0, 0.7518, 0.5], ["Os", 0.2482, 0.2482, 0.5], ["P", 0.0, 0.0, 0.0], ["P", 0.3333, 0.6667, 0.5], ["P", 0.6667, 0.3333, 0.5]]}, "doubts": ["Some of these results are doubtful; see the notes after them."], "no_result_at_295_K": {"r²SCAN": "Its harmonic phonons have imaginary modes, of up to 8.1i meV, beside which the resistivity has no converged value. With any such modes left out, the bulk's mean came to 183 µΩ cm at 295 K, which may be far off.", "PBEsol": "Its harmonic phonons have imaginary modes, of up to 4.5i meV, beside which the resistivity has no converged value. With any such modes left out, the bulk's mean came to 209 µΩ cm at 295 K, which may be far off.", "RPBE": "Its harmonic phonons have imaginary modes, of up to 6.3i meV, beside which the resistivity has no converged value. With any such modes left out, the bulk's mean came to 196 µΩ cm at 295 K, which may be far off.", "r²SCAN with spin–orbit coupling": "Its harmonic phonons have imaginary modes, of up to 7.2i meV, beside which the resistivity has no converged value. With any such modes left out, the bulk's mean came to 159 µΩ cm at 295 K, which may be far off."}, "no_result_at_373_K": {"r²SCAN": "Its harmonic phonons have imaginary modes, of up to 7.9i meV, beside which the resistivity has no converged value. With any such modes left out, the bulk's mean came to 227 µΩ cm at 373 K, which may be far off.", "PBEsol": "Its harmonic phonons have imaginary modes, of up to 4.1i meV, beside which the resistivity has no converged value. With any such modes left out, the bulk's mean came to 257 µΩ cm at 373 K, which may be far off.", "RPBE": "Its harmonic phonons have imaginary modes, of up to 6.1i meV, beside which the resistivity has no converged value. With any such modes left out, the bulk's mean came to 245 µΩ cm at 373 K, which may be far off.", "r²SCAN with spin–orbit coupling": "Its harmonic phonons have imaginary modes, of up to 7.1i meV, beside which the resistivity has no converged value. With any such modes left out, the bulk's mean came to 201 µΩ cm at 373 K, which may be far off."}, "no_result_at_673_K": {"r²SCAN": "Its harmonic phonons have imaginary modes, of up to 7.1i meV, beside which the resistivity has no converged value. With any such modes left out, the bulk's mean came to 374 µΩ cm at 673 K, which may be far off.", "PBEsol": "Its harmonic phonons have imaginary modes, of up to 3.1i meV, beside which the resistivity has no converged value. With any such modes left out, the bulk's mean came to 436 µΩ cm at 673 K, which may be far off.", "RPBE": "Its harmonic phonons have imaginary modes, of up to 5.4i meV, beside which the resistivity has no converged value. With any such modes left out, the bulk's mean came to 464 µΩ cm at 673 K, which may be far off.", "r²SCAN with spin–orbit coupling": "Its harmonic phonons have imaginary modes, of up to 6.7i meV, beside which the resistivity has no converged value. With any such modes left out, the bulk's mean came to 360 µΩ cm at 673 K, which may be far off."}, "notes_on_the_results": {"doubts": ["In r²SCAN and RPBE the program warned that its phonons hadn't converged with their meshes.", "Its lattice has imaginary harmonic phonons at 295 K in r²SCAN, PBEsol, RPBE and r²SCAN with spin–orbit coupling, of up to 8.1i meV. Whether the real crystal keeps this structure wasn't calculated."]}, "run_times": ["r²SCAN relaxation of the crystal, with a search for lower electronic states, in the DFT code (9 atoms): 194 s on 32 vCPUs (Intel Xeon).", "PBEsol relaxation of the crystal, with a search for lower electronic states, in the DFT code (9 atoms): 117 s on 32 vCPUs (AMD EPYC).", "RPBE relaxation of the crystal, with a search for lower electronic states, in the DFT code (9 atoms): 52 s on 32 vCPUs (AMD EPYC).", "r²SCAN phonons and phonon-limited resistivity, in the DFT code, 2 runs (9 atoms): 2,566 to 5,160 s each on 32 vCPUs (AMD EPYC, Intel Xeon).", "PBEsol phonons and phonon-limited resistivity, in the DFT code, 2 runs (9 atoms): 982 to 995 s each on 32 vCPUs (AMD EPYC, Intel Xeon).", "RPBE phonons and phonon-limited resistivity, in the DFT code, 2 runs (9 atoms): 935 to 1,036 s each on 32 vCPUs (AMD EPYC).", "phonons and phonon-limited resistivity in the DFT code, with no result as it passed its time limit: 43,204 s on 32 vCPUs (Intel Xeon).", "r²SCAN with spin–orbit coupling phonons and phonon-limited resistivity, in the DFT code (9 atoms): 1,025 s on one H100.", "r²SCAN with spin–orbit coupling phonons and phonon-limited resistivity, in the DFT code (9 atoms): 26,962 s on 32 vCPUs (AMD EPYC).", "r²SCAN phonons and phonon-limited resistivity, in the DFT code (9 atoms): 1,059 s on one H100."]}